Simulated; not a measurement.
{"formula": "YAg(SO4)2", "space_group": "P2_1/m", "property": "spin–orbit splittings at the band edges", "method": {"name": "r²SCAN with spin–orbit coupling", "program": "dft", "known_error": "In our tests on 11 semiconductors with no atom heavier than tellurium, r²SCAN's split-off energies were typically 5% under the measured ones (in Carrier and Wei, arXiv:cond-mat/0403409), while its gaps are usually too narrow, and its spin splittings have had only one test against measurement (Sakano et al., arXiv:1205.3005)."}, "notes": ["The bands, and so the gap, were made self-consistent with spin–orbit coupling, with no atom moved.", "The crystal has an inversion, which with time reversal keeps every level twofold, so no band's spins are split.", "Coordinates of k are in the reciprocal axes of the conventional cell.", "The remaining notes are on the crystal's structure and ground state.", "r²SCAN puts Cu's and Ag's filled d levels too high, so such a compound's gap is typically 0.8 to 1.5 eV too narrow, and can close."], "structure": {"cell": {"a": 4.712, "b": 6.862, "c": 9.926, "beta": 95.3}, "sites": [["Ag", "2e", 0.1595, 0.25, 0.36], ["Y", "2e", 0.1576, 0.25, 0.8305], ["S", "2e", 0.631, 0.25, 0.0721], ["S", "2e", 0.6834, 0.25, 0.6061], ["O", "2e", 0.3157, 0.25, 0.0612], ["O", "2e", 0.3839, 0.25, 0.6395], ["O", "2e", 0.6911, 0.25, 0.4602], ["O", "2e", 0.7108, 0.25, 0.9291], ["O", "4f", 0.1623, 0.5803, 0.3263], ["O", "4f", 0.2547, 0.5759, 0.8562]], "relaxed_in": "r²SCAN", "starting_structure": "a guess, made by putting other elements into another crystal's structure, and relaxing or resizing it with learned potentials"}, "values": {"r²SCAN_gap_without_the_coupling_eV": 3.63, "r²SCAN_gap_with_the_coupling_eV": 3.59, "valence_top_at": "zone-boundary point k = (0.5, 0.5, −0.5)", "conduction_bottom_at": "Γ", "valence_spin_splitting_meV": 0, "valence_spin_splitting_coefficient_α_eV_Å": 0, "conduction_spin_splitting_meV": 0, "conduction_spin_splitting_coefficient_α_eV_Å": 0}, "ground_state": {"method": "r²SCAN", "program": "dft", "energy_above_hull_meV_per_atom": 0, "magnetic_order": "none"}, "notes_on_the_results": {"notes": ["Without the coupling, neither edge is a threefold level that lies clear of the other bands, so no split-off energy is given."]}, "run_times": {"this_property": ["r²SCAN+SOC single point with band energies (24 atoms, 30 k-points, with a search for the band edges over many further k-points): 32 s on 16 vCPUs (AMD EPYC)."]}}